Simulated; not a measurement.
{"material": "amorphous SiO₂/largely crystalline HfO₂ with an oxide layer of 50% Ge and 50% La, at 3.6×10¹⁴ cations/cm²", "family": "thinner and thicker dipole layers between amorphous silica and largely crystalline hafnia", "design": {"dopant": "La", "codopant": "Ge", "share": 50, "cations": 4}, "added_cations_1e14_per_cm2": {"Ge": 1.81, "La": 1.81}, "method": "Learned potentials made this structure. NEP89 quenched the two films, and PET-MAD relaxed them, and then, with every mass set to 25 u, melted the middle of the stack at 5000 K, held it at 3200 K for 4.5 ps, cooled it to 1400 K in 9 ps and then to 100 K, and relaxed it. r²SCAN at 500 eV (PAW, Γ point, dipole correction) then relaxed it for up to 12 steps, towards 0.12 eV/Å. Atoms tagged 0 stayed where the potentials put them, and those tagged 2 moved as one body. The undoped stacks' and crystalline oxides' values were calculated beforehand in the DFT code, with the same PAW files. A threshold shift is the vacuum step of a blank, which is the same stack with a layer of HfO₂, less this stack's. The blank's layer has as many cations as this one. What HSE06 adds to the blank is taken from a blank with eight. No cell was tested for whether bonds still join the silica to the hafnia.", "check_against_measurements": "At this dose the method failed its check. With La, Al and Y, mean shifts from the blank were 0.165 V off, where predicting no shift gives 0.166, though the three came out in the measured order. From the stack with no layer, which wasn't the check's zero, they were 0.05 V off. The measured values were interpolated or scaled from other doses, and the other elements and quantities are unchecked at this one. No measured shift was compared for Ge. Measured with La alone, in other stacks: −55 mV for each 10¹⁴/cm² (Suarez-Segovia et al., IEEE Electron Device Letters), and −0.35 V from a cap of unknown dose (Sato et al., VLSI Symposium 2008).", "limits": "There is no silicon channel, gate metal or fixed charge, and the layer was put at the interface by hand. The potentials have no explicit long-range electrostatics. PET-MAD's energies favour large dipoles more than r²SCAN's do, so it probably exaggerates differences between layers. The slab's free faces can set its gap. The melt's height is fixed by an assumed volume for each oxide, which the added thickness mostly repeats.", "note": "This is one small glass. Its step scatters from glass to glass by 0.6 to 1.2 V, depending on the layer, so only the mean of many is a prediction. A state's shares are as the DFT code divides it among the atoms, and another division would give other shares.", "zero_of_the_shifts": "The blank only adds HfO₂ to HfO₂, which should shift nothing, yet its vacuum step lies 0.21 ± 0.05 V from that of the stack with no layer, for an unknown cause. So the zero of these shifts is unsure by about that much, and those from the blank were mostly more negative than the measured ones.", "threshold_shift_of_all_cells_V": {"mean": -0.225, "standard_error": 0.069, "cells": 127, "mean_from_the_stack_with_no_layer": -0.007}, "r2SCAN": {"vacuum_step_hafnia_less_silica_eV": -0.729, "slab_gap_eV": 3.905, "highest_filled_state_shares": {"O": 0.94, "Si": 0.0, "Hf": 0.05, "La": 0.01, "Ge": 0.0}, "lowest_empty_state_shares": {"O": 0.41, "Si": 0.0, "Hf": 0.57, "La": 0.01, "Ge": 0.0}, "threshold_shift_V": -0.6, "largest_force_left_eV_per_angstrom": 0.086, "dopants": {"Ge": {"effective_coordination_number": 3.98, "oxygen_bond_angstrom": 1.765, "share_of_its_oxygens_on_Si": 0.0, "share_of_its_oxygens_on_Hf": 0.88}, "La": {"effective_coordination_number": 5.73, "oxygen_bond_angstrom": 2.457, "share_of_its_oxygens_on_Si": 0.18, "share_of_its_oxygens_on_Hf": 0.82}}, "Si_O_Si_bridges": 45, "oxygens_on_one_Si": 6, "O_O_bonds": 0}, "structure_from_the_learned_potentials": {"cell_angstrom": [10.5, 10.5, 28.0], "elements": "O Si O O Si O O O Si O O O Si Si O O Si O O Si Si Si O O O O O O O Si Si O O Si O Si Si O Si O O O O O O O Si O O Si O Si O Si O Si O O O Si O O O Si O O Si Si O O O O O O Hf O O Hf O Hf O Hf O O Hf O O O O O O Hf O O Hf Hf O O Hf O Hf O O O O O O Hf Hf Hf O Hf O Hf Hf O Hf O O O O Hf O O O Hf Hf O O Hf O O O Hf O O Hf O O O Hf O O O O La O La Ge O Ge O O O O", "tags": "11101001111001111000000001101101110011010000100011111010011010010000101122212222121121212211212111112211211111222112112211221221122212111222122111111111111", "positions_angstrom": [[0.081, 8.584, 12.955], [9.556, 9.631, 12.233], [5.986, 6.191, 9.184], [5.727, 4.44, 7.443], [4.389, 7.303, 12.021], [9.86, 3.636, 6.043], [4.069, 10.345, 7.781], [7.579, 7.906, 10.556], [1.53, 3.246, 10.62], [6.852, 3.887, 9.817], [5.85, 7.853, 12.592], [3.89, 1.062, 5.439], [5.192, 7.603, 6.227], [6.13, 1.184, 10.992], [0.622, 6.236, 10.658], [3.137, 5.882, 9.293], [1.531, 5.798, 9.327], [2.062, 2.992, 5.792], [9.553, 6.292, 6.201], [6.739, 4.906, 8.6], [4.602, 10.347, 6.236], [10.162, 10.208, 6.669], [0.714, 2.523, 7.979], [4.682, 3.587, 5.355], [3.867, 2.398, 7.698], [8.114, 9.145, 12.812], [2.26, 1.43, 12.605], [0.279, 1.008, 5.871], [8.92, 2.294, 9.297], [8.545, 8.688, 9.513], [3.622, 2.554, 6.078], [1.187, 7.173, 14.806], [4.922, 1.642, 11.996], [6.915, 8.732, 11.802], [6.201, 0.14, 6.404], [4.479, 6.776, 9.071], [10.286, 7.327, 13.943], [0.705, 1.845, 10.373], [4.22, 1.172, 8.723], [3.094, 3.163, 10.915], [7.399, 4.626, 5.467], [4.439, 8.884, 5.529], [8.222, 4.952, 7.914], [5.248, 6.187, 5.432], [5.679, 1.415, 9.428], [1.017, 6.368, 7.908], [5.783, 4.693, 5.85], [9.318, 7.638, 8.536], [9.965, 6.034, 12.997], [10.311, 5.202, 11.672], [3.29, 8.267, 12.75], [3.384, 1.644, 11.484], [9.947, 0.59, 12.747], [8.778, 4.847, 6.367], [6.336, 10.113, 11.205], [7.301, 9.563, 6.906], [8.658, 9.953, 6.128], [3.292, 0.83, 10.042], [4.263, 5.776, 12.466], [10.303, 7.266, 7.292], [7.462, 2.039, 11.397], [10.142, 0.188, 8.223], [4.367, 7.405, 7.597], [8.143, 3.162, 10.43], [7.586, 9.566, 8.509], [0.325, 8.695, 6.638], [10.347, 1.604, 8.99], [0.586, 2.57, 6.364], [9.059, 4.374, 11.039], [6.732, 8.081, 6.504], [9.506, 9.538, 10.578], [4.396, 7.701, 10.415], [8.834, 9.484, 20.631], [5.334, 6.761, 20.83], [1.835, 8.236, 22.216], [6.95, 2.894, 18.112], [3.576, 1.84, 22.64], [0.081, 0.399, 21.11], [5.327, 4.232, 20.633], [0.081, 5.648, 21.117], [1.605, 0.727, 17.256], [5.336, 8.235, 22.22], [0.233, 2.891, 18.207], [8.944, 3.104, 16.528], [7.082, 0.397, 21.117], [1.814, 5.372, 16.949], [7.08, 1.837, 22.645], [0.794, 2.02, 15.311], [0.084, 9.531, 22.583], [1.832, 6.761, 20.828], [7.166, 9.691, 16.809], [8.798, 4.264, 18.402], [1.831, 1.512, 20.824], [3.574, 10.254, 18.912], [8.828, 2.984, 22.221], [2.882, 8.364, 14.637], [3.493, 2.955, 18.083], [7.059, 5.284, 18.945], [0.465, 2.103, 13.397], [3.753, 2.794, 15.162], [1.828, 2.983, 22.217], [7.087, 9.531, 22.593], [7.165, 0.37, 19.036], [1.223, 4.232, 9.425], [3.584, 7.091, 22.64], [4.046, 6.899, 15.245], [3.269, 10.146, 15.309], [5.336, 4.003, 18.503], [1.684, 9.602, 18.479], [3.621, 6.536, 17.22], [0.081, 1.836, 22.641], [3.582, 5.648, 21.115], [8.833, 6.762, 20.829], [3.454, 1.352, 16.383], [1.843, 4.122, 18.548], [8.831, 1.514, 20.828], [0.239, 6.785, 16.806], [7.322, 8.163, 18.714], [3.586, 9.534, 22.591], [0.085, 7.089, 22.644], [9.218, 0.584, 16.957], [8.728, 9.55, 18.475], [5.339, 9.482, 20.635], [5.332, 1.51, 20.831], [5.15, 5.138, 16.868], [8.835, 8.235, 22.218], [7.081, 5.647, 21.118], [0.112, 5.351, 19.004], [10.298, 8.307, 17.966], [3.581, 0.398, 21.114], [7.072, 4.28, 22.594], [1.838, 9.482, 20.63], [3.565, 5.438, 19.005], [5.328, 2.985, 22.219], [4.95, 7.904, 17.668], [0.03, 0.07, 19.116], [5.585, 9.62, 18.424], [8.823, 4.234, 20.636], [7.086, 7.087, 22.645], [1.829, 4.232, 20.634], [7.226, 1.3, 16.802], [0.074, 4.279, 22.59], [3.577, 4.282, 22.591], [9.017, 5.736, 17.094], [2.167, 8.024, 17.182], [4.872, 4.558, 14.342], [9.377, 3.287, 13.734], [7.086, 7.027, 16.654], [0.07, 1.705, 16.893], [9.337, 7.429, 15.243], [8.156, 3.528, 14.941], [0.849, 3.904, 12.01], [5.242, 0.826, 17.124], [6.97, 2.197, 15.042], [7.182, 4.965, 14.854]]}, "structure_after_r2SCAN": {"cell_angstrom": [10.5, 10.5, 28.0], "elements": "O Si O O Si O O O Si O O O Si Si O O Si O O Si Si Si O O O O O O O Si Si O O Si O Si Si O Si O O O O O O O Si O O Si O Si O Si O Si O O O Si O O O Si O O Si Si O O O O O O Hf O O Hf O Hf O Hf O O Hf O O O O O O Hf O O Hf Hf O O Hf O Hf O O O O O O Hf Hf Hf O Hf O Hf Hf O Hf O O O O Hf O O O Hf Hf O O Hf O O O Hf O O Hf O O O Hf O O O O La O La Ge O Ge O O O O", "tags": "11101001111001111000000001101101110011010000100011111010011010010000101122212222121121212211212111112211211111222112112211221221122212111222122111111111111", "positions_angstrom": [[0.098, 8.482, 12.951], [9.561, 9.511, 12.227], [5.985, 6.186, 9.174], [5.727, 4.44, 7.443], [4.402, 7.213, 11.92], [9.86, 3.636, 6.043], [4.069, 10.345, 7.781], [7.541, 7.865, 10.53], [1.563, 3.258, 10.596], [6.841, 3.87, 9.802], [5.794, 7.848, 12.574], [3.89, 1.062, 5.439], [5.192, 7.603, 6.227], [6.149, 1.152, 10.977], [0.608, 6.216, 10.631], [3.138, 5.899, 9.304], [1.538, 5.803, 9.322], [2.062, 2.992, 5.792], [9.553, 6.292, 6.201], [6.739, 4.906, 8.6], [4.602, 10.347, 6.236], [10.162, 10.208, 6.669], [0.714, 2.523, 7.979], [4.682, 3.587, 5.355], [3.867, 2.398, 7.698], [8.115, 9.032, 12.8], [2.276, 1.321, 12.532], [0.279, 1.008, 5.871], [8.894, 2.247, 9.255], [8.52, 8.658, 9.511], [3.622, 2.554, 6.078], [1.174, 6.851, 14.652], [4.934, 1.612, 11.969], [6.896, 8.685, 11.789], [6.201, 0.14, 6.404], [4.479, 6.776, 9.071], [10.265, 7.197, 13.892], [0.689, 1.872, 10.38], [4.22, 1.172, 8.723], [3.12, 3.12, 10.905], [7.399, 4.626, 5.467], [4.439, 8.884, 5.529], [8.222, 4.952, 7.914], [5.248, 6.187, 5.432], [5.683, 1.394, 9.419], [1.017, 6.368, 7.908], [5.783, 4.693, 5.85], [9.318, 7.638, 8.536], [9.824, 5.976, 12.906], [10.298, 5.16, 11.622], [3.174, 8.0, 12.622], [3.4, 1.59, 11.449], [9.937, 0.474, 12.719], [8.778, 4.847, 6.367], [6.375, 10.092, 11.199], [7.301, 9.563, 6.906], [8.658, 9.953, 6.128], [3.28, 0.803, 10.009], [4.416, 5.642, 12.177], [10.303, 7.266, 7.292], [7.463, 2.032, 11.379], [10.142, 0.188, 8.223], [4.367, 7.405, 7.597], [8.137, 3.131, 10.386], [7.586, 9.566, 8.509], [0.325, 8.695, 6.638], [10.347, 1.604, 8.99], [0.586, 2.57, 6.364], [9.096, 4.324, 10.927], [6.732, 8.081, 6.504], [9.506, 9.458, 10.574], [4.433, 7.756, 10.357], [8.991, 9.19, 20.276], [5.491, 6.468, 20.476], [1.992, 7.942, 21.861], [7.065, 2.566, 17.853], [3.733, 1.546, 22.285], [0.238, 0.105, 20.755], [5.484, 3.938, 20.279], [0.238, 5.354, 20.762], [1.765, 0.405, 16.909], [5.493, 7.941, 21.866], [0.332, 2.603, 17.917], [8.93, 2.774, 16.249], [7.239, 0.104, 20.762], [1.978, 5.057, 16.639], [7.237, 1.543, 22.29], [0.844, 1.898, 15.124], [0.241, 9.237, 22.228], [1.989, 6.467, 20.474], [7.294, 9.391, 16.482], [8.878, 3.917, 18.064], [1.988, 1.218, 20.469], [3.726, 9.97, 18.561], [8.985, 2.69, 21.866], [2.874, 8.083, 14.53], [3.621, 2.628, 17.769], [7.177, 4.984, 18.591], [0.481, 1.998, 13.244], [3.857, 2.513, 14.871], [1.986, 2.689, 21.863], [7.244, 9.237, 22.239], [7.348, 0.067, 18.689], [1.284, 4.227, 9.387], [3.741, 6.798, 22.285], [4.103, 6.595, 14.939], [3.446, 9.854, 15.066], [5.471, 3.695, 18.177], [1.837, 9.29, 18.162], [3.77, 6.221, 16.909], [0.238, 1.543, 22.286], [3.739, 5.354, 20.76], [8.99, 6.468, 20.474], [3.63, 1.069, 16.101], [1.995, 3.799, 18.21], [8.988, 1.22, 20.473], [0.348, 6.402, 16.696], [7.476, 7.86, 18.386], [3.743, 9.24, 22.237], [0.242, 6.795, 22.29], [9.369, 0.25, 16.597], [8.886, 9.23, 18.128], [5.496, 9.188, 20.28], [5.489, 1.216, 20.476], [5.263, 4.824, 16.538], [8.992, 7.941, 21.863], [7.238, 5.353, 20.764], [0.28, 5.117, 18.61], [10.524, 7.974, 17.833], [3.738, 0.104, 20.759], [7.229, 3.986, 22.24], [1.995, 9.189, 20.276], [3.708, 5.116, 18.674], [5.485, 2.692, 21.865], [5.083, 7.604, 17.351], [0.186, -0.17, 18.744], [5.744, 9.321, 18.076], [8.98, 3.94, 20.282], [7.243, 6.794, 22.291], [1.986, 3.938, 20.28], [7.378, 1.002, 16.473], [0.231, 3.986, 22.236], [3.734, 3.989, 22.237], [9.127, 5.351, 16.738], [2.335, 7.744, 16.836], [4.941, 4.28, 13.999], [9.402, 3.189, 13.482], [7.188, 6.72, 16.323], [0.236, 1.34, 16.676], [9.358, 7.341, 15.207], [8.173, 3.278, 14.684], [0.902, 3.925, 11.975], [5.413, 0.551, 16.821], [7.019, 1.924, 14.722], [7.221, 4.725, 14.567]]}, "run_times": ["melt and quench of 2 cells with the learned potential PET-MAD, 64 runs (155 atoms): 2,180 to 5,433 s each on 4 vCPUs (AMD EPYC, Intel Xeon).", "r²SCAN relaxation, 128 runs (155 atoms): 104 to 811 s each on 16 vCPUs (AMD EPYC, Intel Xeon).", "HSE06 single point, 4 runs (155 atoms): 494 to 588 s each on 16 vCPUs (AMD EPYC)."]}